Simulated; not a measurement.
{"formula": "SrCrO3", "space_group": "Pm-3m", "property": "surface energy and work function", "of": {"face": "(2 1 1)", "termination": "half a plane of O, with SrCrO at 0.77 Å beneath it as cut"}, "method": {"name": "r²SCAN on a slab", "program": "dft", "known_error": "In our r²SCAN tests on four faces of Fe and Ni, work functions were 0.25 to 1.0 eV too low, and Fe's mean surface energy matched measurement; other magnets' are untested."}, "notes": ["The slab was started in the crystal's magnetic order, and no other was tried at the face.", "The surface stress is rough: in our test on one face of a metal, it went from 0.8 to 1.9 N/m with the mesh and the thickness.", "The moments are sizes, for each element's outermost atoms, however deep those lie. Each is within a sphere whose radius is about 0.4 of its atom's shortest bond, so a change in that bond at the face changes the value by that alone.", "The cut leaves half of one plane on each side, and a face that ends in a whole plane can have very different values.", "The cut breaks 27.8 Sr–O (2.68 to 2.72 Å) and 11.1 Cr–O (1.86 to 1.93 Å) bonds per nm², for the two new faces together.", "The slab's atoms weren't shaken in DFT, so any distortion that orders the orbitals at the face may have been missed. In our tests with a U on six faces whose ions have a choice of orbitals, shaking lowered two surface energies, by 12 and 23%.", "The slab is bare and stoichiometric. A learned potential (PET-OMat) chose its cut and starting positions, from which r²SCAN relaxed it. A reconstruction may have been missed, and no other thickness was tried.", "The remaining notes are on the crystal's structure and ground state.", "Without a U, r²SCAN can turn an insulating oxide or halide with moments into a metal.", "r²SCAN can give a metal moments that are too large, or that the real one lacks, and can choose the wrong order."], "caution": "Some of these results are doubtful; see the notes after them.", "values": {"surface_energy_J_per_m2": 0.76, "work_function_eV": 4.67, "tensile_surface_stress_averaged_over_directions_N_per_m": -0.3, "outer_atoms_move_out_from_slab_middle_A": {"O": 0.45}, "moment_within_spheres_of_topmost_atoms_μB": {"Cr": 0.67}, "their_moment_within_spheres_in_the_crystal_μB": {"Cr": 1.59}}, "structure": {"cell": {"a": 3.811}, "sites": [["Sr", "1a", 0, 0, 0], ["Cr", "1b", 0.5, 0.5, 0.5], ["O", "3c", 0, 0.5, 0.5]], "relaxed_in": "r²SCAN", "starting_structure": "a calculated one from the Materials Project", "slab": {"atoms": 40, "thickness_A": 12.3, "surface_cell": {"a": 5.45, "b": 6.6, "gamma": 90.0}}}, "ground_state": {"method": "r²SCAN", "program": "dft", "energy_above_hull_meV_per_atom": 23, "magnetic_order": "antiferromagnetic"}, "notes_on_the_results": {"notes": ["Relaxing moves O atoms by up to 1.4 Å, so the values are of a face that has rearranged, and may no longer end as it was cut.", "The slab has a gap of 0.16 eV, at whose middle the Fermi level is taken.", "In r²SCAN+U (U = 1 eV on Cr) the crystal is a metal. Here it's relaxed and cut without the U, which our slabs keep only for closed shells, or for magnets with a clear gap. The slab's d or f electrons may still have settled in other orbitals than the crystal's, which isn't checked directly.", "The remaining notes are on the crystal's structure and ground state.", "In its magnetic order, a distortion strains the crystal by up to 2.2%, which is averaged out in the structure that is given."]}, "run_times": {"this_property": ["The learned potential PET-OMat, first guess at the structure, which DFT may not use (10 atoms): 10 s on 4 vCPUs (AMD EPYC).", "The learned potential PET-OMat, screening and relaxations of candidate slabs, 3 runs (at most 96 atoms): from 65 s (1 face) to 3.9 min (7 faces) on 16 vCPUs, summing to 6.5 min.", "r²SCAN relaxation in a fixed cell (40 atoms, 42 k-points, spin-polarised, cell with vacuum, 7 steps): 5.4 min on 16 vCPUs (AMD EPYC).", "r²SCAN single point (40 atoms, 90 k-points, spin-polarised, cell with vacuum): 7.5 min on 16 vCPUs (AMD EPYC).", "r²SCAN single point (10 atoms, 1,980 k-points, spin-polarised): 2.8 min on 4 vCPUs (Intel Xeon Platinum 8259CL).", "r²SCAN single point with band energies (40 atoms, 90 k-points, bands at 29 k-points, spin-polarised, cell with vacuum): 7.0 min on 16 vCPUs (AMD EPYC).", "r²SCAN relaxation in a fixed cell, 2 runs (spin-polarised, cell with vacuum): 89 s (40 atoms, 35 k-points, 6 steps) and 9.1 min (60 atoms, 28 k-points, 12 steps) on 16 vCPUs (AMD EPYC).", "r²SCAN single point, 4 runs (spin-polarised): from 30 s (20 atoms, 900 k-points) to 6.7 min (60 atoms, 50 k-points, cell with vacuum) on 16 vCPUs (AMD EPYC), summing to 9.7 min.", "Together these used 13 vCPU-hours.", "These runs were for 3 cuts of its faces together."]}}